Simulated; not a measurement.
{"formula": "In14Sn5S26", "space_group": "Cm", "property": "Mössbauer parameters", "of": {"nucleus": "119Sn"}, "method": {"name": "r²SCAN", "program": "dft", "known_error": "In our tests its isomer shifts missed 27 measured ones by 0.12 mm/s on average, and its splittings were typically a quarter off, and too large for tin(II)."}, "notes": ["The parameters are for atoms at rest. Velocities are for the γ ray of 23.87 keV. The splitting has the sign of eQVzz, for the excited level's tabulated quadrupole moment Q of −132 mb (Stone, IAEA, INDC(NDS)-0833, 2021). A site's number counts its element's sites in the structure's order.", "The isomer shift is against CaSnO₃ or SnO₂, from the density at the nucleus by a straight line that is fitted to the measured shifts of 27 sites. How well it ranks similar crystals hasn't been tested.", "Spin–orbit coupling is left out, which can move the gradients at and beside In and Sn. In our tests it moved some heavy elements' by next to nothing, and Bi's in Bi₂Se₃ by over half."], "caution": "The crystal's structure or ground state is in some doubt; see the notes after the results.", "structure": {"cell": {"a": 38.243, "b": 3.864, "c": 13.952, "beta": 91.23}, "sites": [["In", "2a", 0, 0, 0], ["In", "2a", -0.0012, 0, 0.5014], ["In", "2a", 0.1018, 0, 0.4624], ["In", "2a", 0.1637, 0, 0.9331], ["In", "2a", 0.2406, 0, 0.1426], ["In", "2a", 0.2776, 0, 0.5894], ["In", "2a", 0.4153, 0, 0.0216], ["In", "2a", 0.4571, 0, 0.7158], ["In", "2a", 0.5402, 0, 0.2933], ["In", "2a", 0.5895, 0, 1.0105], ["In", "2a", 0.7153, 0, 0.4055], ["In", "2a", 0.7493, 0, 0.8747], ["In", "2a", 0.8317, 0, 0.0671], ["In", "2a", 0.8926, 0, 0.5394], ["Sn", "2a", 0.3285, 0, 0.3644], ["Sn", "2a", 0.3422, 0, 0.807], ["Sn", "2a", 0.4332, 0, 0.3066], ["Sn", "2a", 0.569, 0, 0.747], ["Sn", "2a", 0.6642, 0, 0.6387], ["S", "2a", 0.0016, 0, 0.6816], ["S", "2a", 0.0548, 0, 0.8986], ["S", "2a", 0.0838, 0, 0.2893], ["S", "2a", 0.1101, 0, 0.6449], ["S", "2a", 0.1273, 0, 0.0793], ["S", "2a", 0.2038, 0, 0.2884], ["S", "2a", 0.211, 0, 0.8118], ["S", "2a", 0.2129, 0, 0.5456], ["S", "2a", 0.2941, 0, 0.9427], ["S", "2a", 0.3481, 0, 0.5505], ["S", "2a", 0.3654, 0, 0.1424], ["S", "2a", 0.4464, 0, 0.5018], ["S", "2a", 0.466, 0, 0.9006], ["S", "2a", 0.5316, 0, 0.1028], ["S", "2a", 0.5459, 0, 0.4866], ["S", "2a", 0.6295, 0, 0.8544], ["S", "2a", 0.6454, 0, 0.4542], ["S", "2a", 0.7125, 0, 0.0323], ["S", "2a", 0.7815, 0, 0.4521], ["S", "2a", 0.7836, 0, 0.1852], ["S", "2a", 0.7873, 0, 0.7158], ["S", "2a", 0.8727, 0, 0.9246], ["S", "2a", 0.8836, 0, 0.3594], ["S", "2a", 0.9112, 0, 0.7111], ["S", "2a", 0.9462, 0, 0.1078], ["S", "2a", 0.9909, 0, 0.3204]], "relaxed_in": "r²SCAN", "starting_structure": "a calculated one from the Materials Project"}, "values": {"sites": {"Sn1": {"isomer_shift_mm_per_s": 3.74, "quadrupole_splitting_mm_per_s": 0.83, "Vzz_1e21_V_per_m2": -10.1, "asymmetry": 0.06, "Vzz_axis": "towards a neighbouring S"}, "Sn2": {"isomer_shift_mm_per_s": 3.74, "quadrupole_splitting_mm_per_s": 0.92, "Vzz_1e21_V_per_m2": -11.0, "asymmetry": 0.04, "Vzz_axis": "at 19° to its shortest bond (to S)"}, "Sn3": {"isomer_shift_mm_per_s": 3.84, "quadrupole_splitting_mm_per_s": 0.26, "Vzz_1e21_V_per_m2": -3.04, "asymmetry": 0.3, "Vzz_axis": "at 23° to its shortest bond (to S)"}, "Sn4": {"isomer_shift_mm_per_s": 3.85, "quadrupole_splitting_mm_per_s": 0.14, "Vzz_1e21_V_per_m2": -1.69, "asymmetry": 0.23, "Vzz_axis": "at 13° to its shortest bond (to S)"}, "Sn5": {"isomer_shift_mm_per_s": 3.73, "quadrupole_splitting_mm_per_s": 1.02, "Vzz_1e21_V_per_m2": -12.3, "asymmetry": 0.08, "Vzz_axis": "at 14° to its shortest bond (to S)"}}, "mean_isomer_shift_mm_per_s": 3.78}, "ground_state": {"method": "r²SCAN", "program": "dft", "energy_above_hull_meV_per_atom": 25, "magnetic_order": "none"}, "notes_on_the_results": {"notes": ["By Löwdin's projections, Sn1's valence shell holds 1.86 s and 1.59 p electrons, of which the p orbital along the axis of Vzz holds 0.59 electrons, and the two across it 0.50 each on average; Sn2's valence shell holds 1.86 s and 1.57 p electrons, of which the p orbital along the axis of Vzz holds 0.59 electrons, and the two across it 0.49 each on average; Sn5's valence shell holds 1.87 s and 1.60 p electrons, of which the p orbital along the axis of Vzz holds 0.60 electrons, and the two across it 0.50 each on average. These counts move charge from anions to cations, so they compare only between sites with like neighbours, and to about 0.03 electron. In our tests an imbalance of under 0.2 electron followed the gradient poorly. In a few test crystals an s electron was worth about +3.6 mm/s of shift, and a p electron −0.4.", "The remaining notes are on the crystal's structure and ground state.", "The crystal's relaxation moved far from the starting structure.", "At its size, the gap in r²SCAN is typically 20 to 40% too narrow, by our tests, and can be under half the real one."]}, "run_times": {"this_property": ["r²SCAN single point with electric field gradients (45 atoms, 45 k-points): 65 s on 16 vCPUs (Intel Xeon).", "r²SCAN single point (45 atoms, 45 k-points): 91 s on 16 vCPUs (Intel Xeon).", "Together these used 42 vCPU-minutes."]}}